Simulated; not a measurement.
{"series": "ZrO2 with n Ce on cation sites, in a cell of 32 formula units, as a (001) film at -2% strain", "what_changes": "the number n", "about": "These values are gathered from the members' own records, and the series may have further members that aren't given here. A pair of members is compared in the methods that have both. The methods disagree on it if two put it in opposite orders, each by more than any stated margin, and it's otherwise too close to tell if one is within that margin. Signs are counted likewise. A percentage is null where the mean size is within the margin. Agreement between methods doesn't show that they're right.", "quantities": [{"quantity": "the monoclinic (P2₁/c) phase's energy over that of the polar phase in the film's named orientation, in meV per formula unit", "methods_and_checks": ["DFT, from structures that the learned potential PET-MAD proposed. Each semilocal functional has its own relaxations, and any other method is a single point on those of r²SCAN+rVV10. A film is a bulk cell, strained from its own composition's stress-free polar phase. This phase takes its lowest orientation on that plane in r²SCAN+rVV10, while the polar one that it's set against isn't turned. The other methods mostly keep that orientation, which needn't be their lowest. The nearest checks against measurements follow, for r²SCAN+rVV10. The tetragonal phase's energy over the monoclinic's at 0 K, against the heats of that change in hot HfO2 and ZrO2: 28% too high on 2 values (mark 30%); the change is 98% off. This missed our marks. Whether the dopants with which one lab found a high remanent polarisation (Y, La, Sr, Ba, Nd, Sm and Er) favour polar over monoclinic HfO2, at 6.25%, more than those with a low one (Al, Ga, In, Mg, Co and Ni): 42 of 42 pairs go the right way. This met our marks. The order within either group wasn't tested. Which way HfO2's phases move with more Y, Sr, Ba, Mg or Ce, against experiment: 5 of 6 go the right way. This met our marks. The wrong one is Mg's."], "members": [{"member": "n = 0 (Zr32O64)", "r²SCAN+rVV10": -26.5, "r²SCAN": -41.6, "PBEsol": -42.6, "LDA": -28.9, "HSE06": -49.4, "RPA@r²SCAN": -27.8}, {"member": "n = 2 (Zr30Ce2O64)", "r²SCAN+rVV10": -10.8, "r²SCAN": -26.3, "PBEsol": -27.0, "LDA": -11.7, "HSE06": -35.6}, {"member": "n = 4 (Zr28Ce4O64)", "note": "Its own record lists a doubt. The cell that is listed as the monoclinic phase is strongly distorted, and lies 44% of the way to the tetragonal phase.", "r²SCAN": -17.5, "PBEsol": -16.3, "LDA": -4.9, "HSE06": -30.4}]}, {"quantity": "the tetragonal (P4₂/nmc) phase's energy over that of the polar phase in the film's named orientation, in meV per formula unit", "methods_and_checks": ["DFT, from structures that the learned potential PET-MAD proposed. Each semilocal functional has its own relaxations, and any other method is a single point on those of r²SCAN+rVV10. A film is a bulk cell, strained from its own composition's stress-free polar phase. This phase takes its lowest orientation on that plane in r²SCAN+rVV10, while the polar one that it's set against isn't turned. The other methods mostly keep that orientation, which needn't be their lowest. The nearest checks against measurements follow, for r²SCAN+rVV10. The tetragonal phase's energy over the monoclinic's at 0 K, against the heats of that change in hot HfO2 and ZrO2: 28% too high on 2 values (mark 30%); the change is 98% off. This missed our marks. Whether the dopants with which one lab found a high remanent polarisation (Y, La, Sr, Ba, Nd, Sm and Er) favour polar over monoclinic HfO2, at 6.25%, more than those with a low one (Al, Ga, In, Mg, Co and Ni): 42 of 42 pairs go the right way. This met our marks. The order within either group wasn't tested. Which way HfO2's phases move with more Y, Sr, Ba, Mg or Ce, against experiment: 5 of 6 go the right way. This met our marks. The wrong one is Mg's."], "members": [{"member": "n = 0 (Zr32O64)", "r²SCAN+rVV10": 18.0, "r²SCAN": 23.3, "PBEsol": 15.4, "LDA": -4.6, "HSE06": 22.2, "RPA@r²SCAN": 14.2}, {"member": "n = 2 (Zr30Ce2O64)", "r²SCAN+rVV10": 5.1, "r²SCAN": 11.7, "PBEsol": 1.3, "LDA": -20.8, "HSE06": 10.9}, {"member": "n = 4 (Zr28Ce4O64)", "r²SCAN+rVV10": -8.4, "r²SCAN": -1.6, "PBEsol": -12.0, "LDA": -34.0, "HSE06": 1.3}], "agreement": {"margin": 2.0, "all methods": {"on_each_member's_sign": {"agree": 0, "disagree": 2, "too_close_to_tell": 1}, "on_each_pair's_order": {"agree": 3, "disagree": 0}}, "r²SCAN against r²SCAN+rVV10": {"on_each_member's_sign": {"agree": 2, "disagree": 0, "too_close_to_tell": 1}, "on_each_pair's_order": {"agree": 3, "disagree": 0}, "mean_difference": 6.23, "mean_absolute_difference_as_percent_of_the_mean_size": 59.4, "mean_absolute_difference_in_changes_between_members_as_percent_of_their_mean_size": 5.7}, "PBEsol against r²SCAN+rVV10": {"on_each_member's_sign": {"agree": 2, "disagree": 0, "too_close_to_tell": 1}, "on_each_pair's_order": {"agree": 3, "disagree": 0}, "mean_difference": -3.33, "mean_absolute_difference_as_percent_of_the_mean_size": 31.7, "mean_absolute_difference_in_changes_between_members_as_percent_of_their_mean_size": 4.5}, "LDA against r²SCAN+rVV10": {"on_each_member's_sign": {"agree": 1, "disagree": 2}, "on_each_pair's_order": {"agree": 3, "disagree": 0}, "mean_difference": -24.7, "mean_absolute_difference_as_percent_of_the_mean_size": 235.2, "mean_absolute_difference_in_changes_between_members_as_percent_of_their_mean_size": 12.5}, "HSE06 against r²SCAN+rVV10": {"on_each_member's_sign": {"agree": 2, "disagree": 0, "too_close_to_tell": 1}, "on_each_pair's_order": {"agree": 3, "disagree": 0}, "mean_difference": 6.57, "mean_absolute_difference_as_percent_of_the_mean_size": 62.5, "mean_absolute_difference_in_changes_between_members_as_percent_of_their_mean_size": 20.8}}}, {"quantity": "the best-oriented polar phase's energy over that of the polar phase in the film's named orientation, in meV per formula unit", "methods_and_checks": ["DFT, from structures that the learned potential PET-MAD proposed. Each semilocal functional has its own relaxations, and any other method is a single point on those of r²SCAN+rVV10. A film is a bulk cell, strained from its own composition's stress-free polar phase. This phase takes its lowest orientation on that plane in r²SCAN+rVV10, while the polar one that it's set against isn't turned. The other methods mostly keep that orientation, which needn't be their lowest. The nearest checks against measurements follow, for r²SCAN+rVV10. The tetragonal phase's energy over the monoclinic's at 0 K, against the heats of that change in hot HfO2 and ZrO2: 28% too high on 2 values (mark 30%); the change is 98% off. This missed our marks. Whether the dopants with which one lab found a high remanent polarisation (Y, La, Sr, Ba, Nd, Sm and Er) favour polar over monoclinic HfO2, at 6.25%, more than those with a low one (Al, Ga, In, Mg, Co and Ni): 42 of 42 pairs go the right way. This met our marks. The order within either group wasn't tested. Which way HfO2's phases move with more Y, Sr, Ba, Mg or Ce, against experiment: 5 of 6 go the right way. This met our marks. The wrong one is Mg's."], "members": [{"member": "n = 0 (Zr32O64)", "r²SCAN+rVV10": -23.3, "r²SCAN": -21.9, "PBEsol": -22.2, "LDA": -24.1, "HSE06": -19.8, "RPA@r²SCAN": -14.3}, {"member": "n = 2 (Zr30Ce2O64)", "r²SCAN+rVV10": -23.8, "r²SCAN": -22.3, "PBEsol": -22.7, "LDA": -24.6, "HSE06": -20.2}, {"member": "n = 4 (Zr28Ce4O64)", "r²SCAN+rVV10": -23.9, "r²SCAN": -22.7, "PBEsol": -23.0, "LDA": -24.5, "HSE06": -20.5}], "agreement": {"margin": 2.0, "all methods": {"on_each_member's_sign": {"agree": 3, "disagree": 0}, "on_each_pair's_order": {"agree": 0, "disagree": 0, "too_close_to_tell": 3}}, "r²SCAN against r²SCAN+rVV10": {"on_each_member's_sign": {"agree": 3, "disagree": 0}, "on_each_pair's_order": {"agree": 0, "disagree": 0, "too_close_to_tell": 3}, "mean_difference": 1.37, "mean_absolute_difference_as_percent_of_the_mean_size": 5.8, "mean_absolute_difference_in_changes_between_members_as_percent_of_their_mean_size": null}, "PBEsol against r²SCAN+rVV10": {"on_each_member's_sign": {"agree": 3, "disagree": 0}, "on_each_pair's_order": {"agree": 0, "disagree": 0, "too_close_to_tell": 3}, "mean_difference": 1.03, "mean_absolute_difference_as_percent_of_the_mean_size": 4.4, "mean_absolute_difference_in_changes_between_members_as_percent_of_their_mean_size": null}, "LDA against r²SCAN+rVV10": {"on_each_member's_sign": {"agree": 3, "disagree": 0}, "on_each_pair's_order": {"agree": 0, "disagree": 0, "too_close_to_tell": 3}, "mean_difference": -0.733, "mean_absolute_difference_as_percent_of_the_mean_size": 3.1, "mean_absolute_difference_in_changes_between_members_as_percent_of_their_mean_size": null}, "HSE06 against r²SCAN+rVV10": {"on_each_member's_sign": {"agree": 3, "disagree": 0}, "on_each_pair's_order": {"agree": 0, "disagree": 0, "too_close_to_tell": 3}, "mean_difference": 3.5, "mean_absolute_difference_as_percent_of_the_mean_size": 14.8, "mean_absolute_difference_in_changes_between_members_as_percent_of_their_mean_size": null}}}, {"quantity": "the polar phase's gap, in eV", "methods_and_checks": ["DFT, from structures that the learned potential PET-MAD proposed. Each semilocal functional has its own relaxations, and any other method is a single point on those of r²SCAN+rVV10. A film is a bulk cell, strained from its own composition's stress-free polar phase. The gap counts a defect's level. The nearest checks against measurements follow. The HSE06 gap, against a film of Hf0.5Zr0.5O2: 6% too high on 1 value (mark 10%). This met our marks."], "members": [{"member": "n = 0 (Zr32O64)", "r²SCAN+rVV10": 4.37, "r²SCAN": 4.37, "PBEsol": 3.82, "LDA": 3.86, "HSE06": 5.49, "G₀W₀@r²SCAN": 5.78}, {"member": "n = 2 (Zr30Ce2O64)", "r²SCAN+rVV10": 2.46, "r²SCAN": 2.42, "PBEsol": 2.17, "LDA": 2.23, "HSE06": 4.11}, {"member": "n = 4 (Zr28Ce4O64)", "r²SCAN+rVV10": 2.39, "r²SCAN": 2.35, "PBEsol": 2.1, "LDA": 2.16, "HSE06": 3.99}], "agreement": {"margin": 0.03, "all methods": {"on_each_member's_sign": {"agree": 3, "disagree": 0}, "on_each_pair's_order": {"agree": 3, "disagree": 0}}, "r²SCAN against r²SCAN+rVV10": {"on_each_member's_sign": {"agree": 3, "disagree": 0}, "on_each_pair's_order": {"agree": 3, "disagree": 0}, "mean_difference": -0.0267, "mean_absolute_difference_as_percent_of_the_mean_size": 0.9, "mean_absolute_difference_in_changes_between_members_as_percent_of_their_mean_size": 2.0}, "PBEsol against r²SCAN+rVV10": {"on_each_member's_sign": {"agree": 3, "disagree": 0}, "on_each_pair's_order": {"agree": 3, "disagree": 0}, "mean_difference": -0.377, "mean_absolute_difference_as_percent_of_the_mean_size": 12.3, "mean_absolute_difference_in_changes_between_members_as_percent_of_their_mean_size": 13.1}, "LDA against r²SCAN+rVV10": {"on_each_member's_sign": {"agree": 3, "disagree": 0}, "on_each_pair's_order": {"agree": 3, "disagree": 0}, "mean_difference": -0.323, "mean_absolute_difference_as_percent_of_the_mean_size": 10.5, "mean_absolute_difference_in_changes_between_members_as_percent_of_their_mean_size": 14.1}, "HSE06 against r²SCAN+rVV10": {"on_each_member's_sign": {"agree": 3, "disagree": 0}, "on_each_pair's_order": {"agree": 3, "disagree": 0}, "mean_difference": 1.46, "mean_absolute_difference_as_percent_of_the_mean_size": 47.4, "mean_absolute_difference_in_changes_between_members_as_percent_of_their_mean_size": 26.8}}}, {"quantity": "the barrier to uniform reversal by the tetragonal structure, in meV per formula unit", "methods_and_checks": ["DFT, from structures that the learned potential PET-MAD proposed. Each semilocal functional has its own relaxations, and any other method is a single point on those of r²SCAN+rVV10. A film is a bulk cell, strained from its own composition's stress-free polar phase. A barrier is its top over the starting state, so it leaves out the larger climb from any lower structure on the way. Barriers have no measured values. The nearest checks against measurements follow, for r²SCAN+rVV10. The steepest slope of a uniform reversal's energy against its polarisation, on the route where it's least, against the coercive fields along c of (111) HfO2 films with Ce, Y or Zr: 7.7 times as large on 5 values (mark 50%). This missed our marks. Films switch by nuclei and moving walls."], "members": [{"member": "n = 0 (Zr32O64)", "r²SCAN+rVV10": 46.6, "r²SCAN": 45.4, "PBEsol": 43.5, "LDA": 38.8, "HSE06": 42.7, "RPA@r²SCAN": 47.1}, {"member": "n = 2 (Zr30Ce2O64)", "r²SCAN+rVV10": 34.8, "r²SCAN": 34.4, "PBEsol": 30.7, "LDA": 25.2, "HSE06": 31.5}, {"member": "n = 4 (Zr28Ce4O64)", "r²SCAN+rVV10": 25.6, "r²SCAN": 25.7, "PBEsol": 21.4, "LDA": 16.1, "HSE06": 22.9}], "agreement": {"margin": 2.0, "all methods": {"on_each_member's_sign": {"agree": 3, "disagree": 0}, "on_each_pair's_order": {"agree": 3, "disagree": 0}}, "r²SCAN against r²SCAN+rVV10": {"on_each_member's_sign": {"agree": 3, "disagree": 0}, "on_each_pair's_order": {"agree": 3, "disagree": 0}, "mean_difference": -0.5, "mean_absolute_difference_as_percent_of_the_mean_size": 1.6, "mean_absolute_difference_in_changes_between_members_as_percent_of_their_mean_size": 6.2}, "PBEsol against r²SCAN+rVV10": {"on_each_member's_sign": {"agree": 3, "disagree": 0}, "on_each_pair's_order": {"agree": 3, "disagree": 0}, "mean_difference": -3.8, "mean_absolute_difference_as_percent_of_the_mean_size": 10.7, "mean_absolute_difference_in_changes_between_members_as_percent_of_their_mean_size": 5.2}, "LDA against r²SCAN+rVV10": {"on_each_member's_sign": {"agree": 3, "disagree": 0}, "on_each_pair's_order": {"agree": 3, "disagree": 0}, "mean_difference": -8.97, "mean_absolute_difference_as_percent_of_the_mean_size": 25.1, "mean_absolute_difference_in_changes_between_members_as_percent_of_their_mean_size": 8.6}, "HSE06 against r²SCAN+rVV10": {"on_each_member's_sign": {"agree": 3, "disagree": 0}, "on_each_pair's_order": {"agree": 3, "disagree": 0}, "mean_difference": -3.3, "mean_absolute_difference_as_percent_of_the_mean_size": 9.3, "mean_absolute_difference_in_changes_between_members_as_percent_of_their_mean_size": 5.7}}}, {"quantity": "the barrier to uniform reversal across the cation planes, in meV per formula unit", "methods_and_checks": ["DFT, from structures that the learned potential PET-MAD proposed. Each semilocal functional has its own relaxations, and any other method is a single point on those of r²SCAN+rVV10. A film is a bulk cell, strained from its own composition's stress-free polar phase. A barrier is its top over the starting state, so it leaves out the larger climb from any lower structure on the way. Barriers have no measured values. The nearest checks against measurements follow, for r²SCAN+rVV10. The steepest slope of a uniform reversal's energy against its polarisation, on the route where it's least, against the coercive fields along c of (111) HfO2 films with Ce, Y or Zr: 7.7 times as large on 5 values (mark 50%). This missed our marks. Films switch by nuclei and moving walls."], "members": [{"member": "n = 0 (Zr32O64)", "note": "Its own record lists a doubt. In LDA the band across the cation planes settled on another way than in r²SCAN+rVV10, so its top (114.5 meV per formula unit) isn't counted as this route's barrier.", "r²SCAN+rVV10": 123.2, "r²SCAN": 132.4, "PBEsol": 130.0, "HSE06": 152.2, "RPA@r²SCAN": 143.8}, {"member": "n = 2 (Zr30Ce2O64)", "note": "Its own record lists a doubt. In LDA the band across the cation planes settled on another way than in r²SCAN+rVV10, so its top (114.8 meV per formula unit) isn't counted as this route's barrier.", "r²SCAN+rVV10": 112.3, "r²SCAN": 123.9, "PBEsol": 115.1, "HSE06": 141.7}, {"member": "n = 4 (Zr28Ce4O64)", "note": "Its own record lists a doubt. In LDA the band across the cation planes settled on another way than in r²SCAN+rVV10, so its top (125.3 meV per formula unit) isn't counted as this route's barrier.", "r²SCAN+rVV10": 118.6, "r²SCAN": 129.3, "PBEsol": 122.8, "HSE06": 147.2}], "agreement": {"margin": 2.0, "all methods": {"on_each_member's_sign": {"agree": 3, "disagree": 0}, "on_each_pair's_order": {"agree": 3, "disagree": 0}}, "r²SCAN against r²SCAN+rVV10": {"on_each_member's_sign": {"agree": 3, "disagree": 0}, "on_each_pair's_order": {"agree": 3, "disagree": 0}, "mean_difference": 10.5, "mean_absolute_difference_as_percent_of_the_mean_size": 8.9, "mean_absolute_difference_in_changes_between_members_as_percent_of_their_mean_size": 22.0}, "PBEsol against r²SCAN+rVV10": {"on_each_member's_sign": {"agree": 3, "disagree": 0}, "on_each_pair's_order": {"agree": 3, "disagree": 0}, "mean_difference": 4.6, "mean_absolute_difference_in_changes_between_members_as_percent_of_their_mean_size": 36.7}, "HSE06 against r²SCAN+rVV10": {"on_each_member's_sign": {"agree": 3, "disagree": 0}, "on_each_pair's_order": {"agree": 3, "disagree": 0}, "mean_difference": 29.0, "mean_absolute_difference_as_percent_of_the_mean_size": 24.6, "mean_absolute_difference_in_changes_between_members_as_percent_of_their_mean_size": 7.3}}}, {"quantity": "the barrier on the lowest free path found, in meV per formula unit", "methods_and_checks": ["DFT, from structures that the learned potential PET-MAD proposed. Each semilocal functional has its own relaxations, and any other method is a single point on those of r²SCAN+rVV10. A film is a bulk cell, strained from its own composition's stress-free polar phase. A barrier is its top over the starting state, so it leaves out the larger climb from any lower structure on the way. On a free path the rows of atoms needn't reverse in step, so its barrier depends on the cell's size. The main method is r²SCAN+rVV10. The other methods have only the saddle that is highest in the main one. Barriers have no measured values. The nearest checks against measurements follow, for r²SCAN+rVV10. The steepest slope of a uniform reversal's energy against its polarisation, on the route where it's least, against the coercive fields along c of (111) HfO2 films with Ce, Y or Zr: 7.7 times as large on 5 values (mark 50%). This missed our marks. Films switch by nuclei and moving walls."], "members": [{"member": "n = 0 (Zr32O64)", "note": "Its own record lists a doubt. In PET-MAD the free path passes through a structure 31 meV per formula unit below both polar states. The barrier that is given counts from the start, and the climb out of that structure is larger.", "r²SCAN+rVV10": 27.7, "r²SCAN": 27.8, "PBEsol": 25.8, "LDA": 29.5, "HSE06": 31.3}, {"member": "n = 2 (Zr30Ce2O64)", "r²SCAN+rVV10": 31.1, "r²SCAN": 31.2, "PBEsol": 27.3, "LDA": 21.0, "HSE06": 28.8}, {"member": "n = 4 (Zr28Ce4O64)", "r²SCAN+rVV10": 19.4, "r²SCAN": 20.6, "PBEsol": 15.1, "LDA": 8.2, "HSE06": 18.3}], "agreement": {"margin": 2.0, "all methods": {"on_each_member's_sign": {"agree": 3, "disagree": 0}, "on_each_pair's_order": {"agree": 2, "disagree": 1}}, "r²SCAN against r²SCAN+rVV10": {"on_each_member's_sign": {"agree": 3, "disagree": 0}, "on_each_pair's_order": {"agree": 3, "disagree": 0}, "mean_difference": 0.467, "mean_absolute_difference_as_percent_of_the_mean_size": 1.8, "mean_absolute_difference_in_changes_between_members_as_percent_of_their_mean_size": 9.4}, "PBEsol against r²SCAN+rVV10": {"on_each_member's_sign": {"agree": 3, "disagree": 0}, "on_each_pair's_order": {"agree": 2, "disagree": 0, "too_close_to_tell": 1}, "mean_difference": -3.33, "mean_absolute_difference_as_percent_of_the_mean_size": 12.8, "mean_absolute_difference_in_changes_between_members_as_percent_of_their_mean_size": 20.5}, "LDA against r²SCAN+rVV10": {"on_each_member's_sign": {"agree": 3, "disagree": 0}, "on_each_pair's_order": {"agree": 2, "disagree": 1}, "mean_difference": -6.5, "mean_absolute_difference_as_percent_of_the_mean_size": 29.5, "mean_absolute_difference_in_changes_between_members_as_percent_of_their_mean_size": 111.1}, "HSE06 against r²SCAN+rVV10": {"on_each_member's_sign": {"agree": 3, "disagree": 0}, "on_each_pair's_order": {"agree": 2, "disagree": 1}, "mean_difference": 0.0667, "mean_absolute_difference_as_percent_of_the_mean_size": 9.0, "mean_absolute_difference_in_changes_between_members_as_percent_of_their_mean_size": 50.4}}}, {"quantity": "the polarisation that reverses by the tetragonal structure, in μC/cm²", "methods_and_checks": ["DFT, from structures that the learned potential PET-MAD proposed. Each semilocal functional has its own relaxations, and any other method is a single point on those of r²SCAN+rVV10. A film is a bulk cell, strained from its own composition's stress-free polar phase. The nearest checks against measurements follow, for r²SCAN+rVV10. The polarisation by the tetragonal route, against spontaneous ones inferred from Y-doped HfO2 films: 12% off on 3 values (mark 20%). This met our marks. That polarisation, against √3 times the remanent one of (111) HfO2 films with Ce, Y or Zr: 2.1 times as large on 5 values (mark 20%); the changes are 46% off; 2 of 2 go the right way. This missed our marks. A remanent value counts only the part of a film that is polar and switches."], "members": [{"member": "n = 0 (Zr32O64)", "r²SCAN+rVV10": 60.7, "r²SCAN": 59.1, "PBEsol": 61.0, "LDA": 62.0}, {"member": "n = 2 (Zr30Ce2O64)", "r²SCAN+rVV10": 57.3, "r²SCAN": 55.8, "PBEsol": 57.4, "LDA": 57.9}, {"member": "n = 4 (Zr28Ce4O64)", "r²SCAN+rVV10": 53.2, "r²SCAN": 51.9, "PBEsol": 53.0, "LDA": 52.7}], "agreement": {"margin": 0.3, "all methods": {"on_each_member's_sign": {"agree": 3, "disagree": 0}, "on_each_pair's_order": {"agree": 3, "disagree": 0}}, "r²SCAN against r²SCAN+rVV10": {"on_each_member's_sign": {"agree": 3, "disagree": 0}, "on_each_pair's_order": {"agree": 3, "disagree": 0}, "mean_difference": -1.47, "mean_absolute_difference_as_percent_of_the_mean_size": 2.6, "mean_absolute_difference_in_changes_between_members_as_percent_of_their_mean_size": 4.0}, "PBEsol against r²SCAN+rVV10": {"on_each_member's_sign": {"agree": 3, "disagree": 0}, "on_each_pair's_order": {"agree": 3, "disagree": 0}, "mean_difference": 0.0667, "mean_absolute_difference_as_percent_of_the_mean_size": 0.4, "mean_absolute_difference_in_changes_between_members_as_percent_of_their_mean_size": 6.7}, "LDA against r²SCAN+rVV10": {"on_each_member's_sign": {"agree": 3, "disagree": 0}, "on_each_pair's_order": {"agree": 3, "disagree": 0}, "mean_difference": 0.467, "mean_absolute_difference_as_percent_of_the_mean_size": 1.4, "mean_absolute_difference_in_changes_between_members_as_percent_of_their_mean_size": 24.0}}}, {"quantity": "the polarisation that reverses across the cation planes, in μC/cm²", "methods_and_checks": ["DFT, from structures that the learned potential PET-MAD proposed. Each semilocal functional has its own relaxations, and any other method is a single point on those of r²SCAN+rVV10. A film is a bulk cell, strained from its own composition's stress-free polar phase. The nearest checks against measurements follow, for r²SCAN+rVV10. The polarisation by the tetragonal route, against spontaneous ones inferred from Y-doped HfO2 films: 12% off on 3 values (mark 20%). This met our marks. That polarisation, against √3 times the remanent one of (111) HfO2 films with Ce, Y or Zr: 2.1 times as large on 5 values (mark 20%); the changes are 46% off; 2 of 2 go the right way. This missed our marks. A remanent value counts only the part of a film that is polar and switches."], "members": [{"member": "n = 0 (Zr32O64)", "r²SCAN+rVV10": 64.4, "r²SCAN": 65.3, "PBEsol": 64.7, "LDA": 65.6}, {"member": "n = 2 (Zr30Ce2O64)", "r²SCAN+rVV10": 66.8, "r²SCAN": 67.6, "PBEsol": 67.3, "LDA": 68.7}, {"member": "n = 4 (Zr28Ce4O64)", "r²SCAN+rVV10": 70.2, "r²SCAN": 70.8, "PBEsol": 71.0, "LDA": 73.1}], "agreement": {"margin": 0.3, "all methods": {"on_each_member's_sign": {"agree": 3, "disagree": 0}, "on_each_pair's_order": {"agree": 3, "disagree": 0}}, "r²SCAN against r²SCAN+rVV10": {"on_each_member's_sign": {"agree": 3, "disagree": 0}, "on_each_pair's_order": {"agree": 3, "disagree": 0}, "mean_difference": 0.767, "mean_absolute_difference_as_percent_of_the_mean_size": 1.1, "mean_absolute_difference_in_changes_between_members_as_percent_of_their_mean_size": 5.2}, "PBEsol against r²SCAN+rVV10": {"on_each_member's_sign": {"agree": 3, "disagree": 0}, "on_each_pair's_order": {"agree": 3, "disagree": 0}, "mean_difference": 0.533, "mean_absolute_difference_as_percent_of_the_mean_size": 0.8, "mean_absolute_difference_in_changes_between_members_as_percent_of_their_mean_size": 8.6}, "LDA against r²SCAN+rVV10": {"on_each_member's_sign": {"agree": 3, "disagree": 0}, "on_each_pair's_order": {"agree": 3, "disagree": 0}, "mean_difference": 2.0, "mean_absolute_difference_as_percent_of_the_mean_size": 3.0, "mean_absolute_difference_in_changes_between_members_as_percent_of_their_mean_size": 29.3}}}]}